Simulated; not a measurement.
{"formula": "AlAs", "space_group": "F-43m", "property": "the optical frequencies, with the atoms that move in each", "method": {"name": "lattice dynamics at Γ, starting from the crystal as relaxed in rev-vdW-DF2", "program": "VASP 6.6.1", "run_in": "rev-vdW-DF2", "as_run": ["VASP calculated the vibrations at Γ from displacements in rev-vdW-DF2, for the relaxed crystal."], "in_general": "The harmonic frequencies at the zone centre of the primitive cell are calculated in the ground state's own method and magnetic order, for a metal or an insulator. They leave out the longitudinal shift, anharmonicity and the rest of the zone, so they can't show that a crystal is stable. Against 15 or more crystals' measurements, r²SCAN's and HSE06's highest frequency was typically 2 or 3% off, more if soft. Our DFT code gives the force constants, or VASP the forces on displaced atoms, from which our own scripts take them. The scripts impose the crystal's symmetry and the acoustic sum rule, and find the modes."}, "notes": ["VASP calculated the vibrations at Γ from displacements in rev-vdW-DF2, for the relaxed crystal."], "structure": {"cell": {"a": 5.703}, "sites": [["Al", "4a", 0, 0, 0], ["As", "4c", 0.25, 0.25, 0.25]], "relaxed_in": "rev-vdW-DF2", "starting_structure": "a measured one from the Crystallography Open Database"}, "values": {"lowest_optical_vibration_at_Γ_in_cm⁻¹": 349, "highest_vibration_at_Γ_without_the_longitudinal_shift_in_cm⁻¹": 349}, "notes_on_the_results": {"notes": ["Optical vibrations at Γ in cm⁻¹: 349 (×3). Its kinetic energy is 74% Al and 26% As. In a polar crystal these are the transverse frequencies.", "Each element's frequency in cm⁻¹, if one of its atoms moved in every primitive cell, all in step, with the other atoms held, as a root mean square over sites and directions: Al 299 and As 180. The root mean square of all the frequencies at Γ, with the three acoustic ones as zero, is 247 cm⁻¹."]}, "run_times": {"this_calculation": ["VASP, rev-vdW-DF2 forces in one displaced cell for Γ phonons, 2 runs (2 atoms, 7×7×7 k-mesh): 23 to 25 s each on 16 vCPUs (AMD EPYC)."]}}